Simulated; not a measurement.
{"formula": "Ca2Ni3CuSb4", "space_group": "P-4m2", "property": "Mössbauer parameters", "of": {"nucleus": "121Sb"}, "method": {"name": "r²SCAN", "program": "dft", "known_error": "In our tests its isomer shifts missed 16 measured ones by 0.5 mm/s on average, and its quadrupole couplings missed 83 measured ones of various elements, three of them Sb's, by 10% in the median."}, "notes": ["The parameters are for atoms at rest. Velocities are for the γ ray of 37.13 keV. The coupling is eQVzz, for the ground level's tabulated quadrupole moment Q of −543 mb (Stone, IAEA, INDC(NDS)-0833, 2021). A site's number counts its element's sites in the structure's order.", "The isomer shift is against InSb, from the density at the nucleus by a straight line that is fitted to the measured shifts of 16 sites. In our tests that line put InSb itself at +0.47 mm/s, and not at zero. How well it ranks similar crystals hasn't been tested.", "Spin–orbit coupling is left out, which can move the gradients at and beside Sb. In our tests it moved some heavy elements' by next to nothing, and Bi's in Bi₂Se₃ by over half."], "values": {"sites": {"Sb1": {"isomer_shift_mm_per_s": 0.04, "quadrupole_coupling_mm_per_s": 8.42, "Vzz_1e21_V_per_m2": -19.2, "asymmetry": 0, "Vzz_axis": "along c"}, "Sb2": {"isomer_shift_mm_per_s": 0.0, "quadrupole_coupling_mm_per_s": 8.43, "Vzz_1e21_V_per_m2": -19.2, "asymmetry": 0, "Vzz_axis": "along c"}, "Sb3": {"isomer_shift_mm_per_s": 1.9, "quadrupole_coupling_mm_per_s": -1.22, "Vzz_1e21_V_per_m2": 2.79, "asymmetry": 0.64, "Vzz_axis": "at right angles to c"}}, "mean_isomer_shift_mm_per_s": 0.96}, "structure": {"cell": {"a": 4.411, "c": 10.308}, "sites": [["Ca", "2g", 0, 0.5, 0.2404], ["Ni", "1a", 0, 0, 0], ["Ni", "2g", 0, 0.5, 0.6243], ["Cu", "1b", 0.5, 0.5, 0], ["Sb", "1c", 0.5, 0.5, 0.5], ["Sb", "1d", 0, 0, 0.5], ["Sb", "2g", 0, 0.5, 0.8661]], "relaxed_in": "r²SCAN", "starting_structure": "a calculated one from the Alexandria database"}, "ground_state": {"method": "r²SCAN", "program": "dft", "energy_above_hull_meV_per_atom": 45, "magnetic_order": "none"}, "notes_on_the_results": {"notes": ["By Löwdin's projections, Sb1's valence shell holds 1.66 s and 3.57 p electrons, of which the p orbital along the axis of Vzz holds 1.38 electrons, and the two across it 1.09 each on average; Sb2's valence shell holds 1.67 s and 3.56 p electrons, of which the p orbital along the axis of Vzz holds 1.38 electrons, and the two across it 1.09 each on average; Sb3's valence shell holds 1.60 s and 4.00 p electrons, of which the p orbital along the axis of Vzz holds 1.35 electrons, and the two across it 1.32 each on average. These counts move charge from anions to cations, so they compare only between sites with like neighbours, and to about 0.03 electron. In our tests such counts followed large changes of a gradient, but not always those of about 10%. In a few test crystals an s electron was worth about −19 mm/s of shift, and a p electron +1."]}, "run_times": {"this_property": ["r²SCAN single point with electric field gradients, 2 runs (10 atoms): 27 s (968 k-points) and 45 s (1,960 k-points) on 16 vCPUs (AMD EPYC).", "r²SCAN single point (10 atoms, 432 k-points): 66 s on 4 vCPUs (AMD EPYC).", "Together these used 24 vCPU-minutes."]}}